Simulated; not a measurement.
{"formula": "Bi2Mo2O9", "space_group": "P2_1/c", "property": "the electronic and static permittivities, Born charges and optical vibrations at Γ", "method": {"name": "the dielectric response, starting from the crystal as relaxed in HSEsol", "program": "our DFT code", "run_in": "HSEsol", "by_quantity": ["birefringence: HSEsol, of the electrons alone, at long wavelengths; in size", "refractive index: HSEsol, of the electrons alone, at long wavelengths"], "in_general": "Perturbation theory gives the electronic permittivity and, except in most magnets, the Born charges. Where it can't take the ground state's functional, another stands in. Harmonic vibrations give the ions' part. Against measurements, r²SCAN's electronic permittivity was typically 5% off (HSE06's 2%), at worst 31% high or 66% low, and the top frequency 3%. Across 120 crystals, r²SCAN's static permittivity was typically 4% off below 20, and 21% above. Our DFT code gives the electrons' response and force constants. A repeat uses VASP. Our own scripts take slopes where runs give only forces or Berry phases, impose symmetry and sum rules, find the modes, and apply Gonze and Lee's formulas.", "caveats": ["Those differ slightly, which adds to the error of any difference between the runs, and can by itself fail a check."]}, "caution": "Some of these results are doubtful; see the notes after them.", "values": {"electronic_permittivity": 4.72, "static_permittivity": null, "refractive_index": 2.172, "birefringence": 0.042, "lowest_optical_vibration_at_Γ_in_cm⁻¹": null, "highest_vibration_at_Γ_without_the_longitudinal_shift_in_cm⁻¹": null, "highest_vibration_at_Γ_with_the_longitudinal_shift_in_cm⁻¹": null}, "structure": {"cell": {"a": 11.77, "b": 10.734, "c": 16.68, "beta": 134.58}, "sites": [["Bi", "4e", 0.0025, 0.1229, 0.2432], ["Bi", "4e", 0.3394, 0.6215, 0.2525], ["Bi", "4e", 0.3457, 0.6232, 0.6042], ["Bi", "4e", 0.3569, 0.1204, 0.5992], ["Mo", "4e", 0.0048, 0.6258, 0.9219], ["Mo", "4e", 0.0086, 0.6289, 0.5901], ["Mo", "4e", 0.3272, 0.6233, 0.917], ["Mo", "4e", 0.337, 0.1324, 0.9209], ["O", "4e", 0.0801, 0.2421, 0.6788], ["O", "4e", 0.0822, 0.5079, 0.8994], ["O", "4e", 0.0924, 0.0084, 0.9071], ["O", "4e", 0.0989, 0.7432, 0.6964], ["O", "4e", 0.1334, 0.2068, 0.0348], ["O", "4e", 0.1486, 0.0545, 0.5983], ["O", "4e", 0.1585, 0.5652, 0.6028], ["O", "4e", 0.1701, 0.6874, 0.0584], ["O", "4e", 0.2056, 0.5143, 0.8082], ["O", "4e", 0.2153, 0.2538, 0.898], ["O", "4e", 0.2185, 0.7439, 0.9091], ["O", "4e", 0.2247, 0.0123, 0.8224], ["O", "4e", 0.4282, 0.5449, 0.0428], ["O", "4e", 0.4424, 0.0675, 0.0561], ["O", "4e", 0.4547, 0.6916, 0.9071], ["O", "4e", 0.4585, 0.1859, 0.9049], ["O", "4e", 0.467, 0.7362, 0.7534], ["O", "4e", 0.4727, 0.008, 0.7472]], "relaxed_in": "HSEsol", "starting_structure": "a measured one from the Crystallography Open Database"}, "notes_on_the_results": {"notes": ["Our DFT code calculated the response to a field by perturbation theory in HSEsol, for the relaxed crystal. The field's k-mesh was a little too coarse. So the response is corrected by two thirds of the change that r²SCAN shows from that mesh to a converged one, since HSE06's electronic permittivity changed by about that share in our tests. Uncorrected, its mean is 4.63.", "Electronic permittivity ε∞, with the ions held: 4.79 along b, and from 4.61 to 4.75 in the plane of a and c, with a mean of 4.72. Well below the gap and above the vibrations, the mean gives a refractive index of 2.172, and the birefringence is 0.042.", "Born charges in e, as means over directions, with their range over an element's sites: Bi +4.99 to +6.03, Mo +5.13 to +5.52, O −2.66 to −1.77.", "The run for the vibrations at Γ was stopped at our time limit, so neither they nor the static permittivity are given."], "on_the_method": {"caveats": ["Our DFT code calculated the response to a field by perturbation theory in HSEsol, for the relaxed crystal. The field's k-mesh was a little too coarse. So the response is corrected by two thirds of the change that r²SCAN shows from that mesh to a converged one, since HSE06's electronic permittivity changed by about that share in our tests."]}}, "run_times": {"this_calculation": ["Our DFT code, HSEsol DFPT Γ-point phonons with their ground state, unfinished (104 atoms, 4 k-points): 15 h on 32 vCPUs (AMD EPYC).", "Our DFT code, HSEsol single point (104 atoms, 2 k-points): 11 min on 16 vCPUs (AMD EPYC).", "Our DFT code, HSEsol DFPT permittivity and Born charges with their ground state (104 atoms, 2 k-points): 72 min on 32 vCPUs (AMD EPYC).", "Our DFT code, r²SCAN DFPT permittivity and Born charges with their ground state (104 atoms, 2 k-points): 27 min on 16 vCPUs (Intel Xeon).", "Our DFT code, r²SCAN DFPT permittivity and Born charges with their ground state (104 atoms, 8 k-points, further k-points of its own for the field's response): 3.7 min on 16 vCPUs (Intel Xeon).", "Together these used 530 vCPU-hours."]}}